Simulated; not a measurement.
{"formula": "Ca2PtSnO6", "space_group": "P2_1/c", "property": "point defect", "of": {"defect": "interstitial O"}, "method": {"name": "r²SCAN supercell at one k-point, searched from several starting structures in PBEsol, corrected for its size, and set against HSE06's band edges", "program": "VASP 6.6.1, with our DFT code for the band edges and the permittivity, and pydefect 0.10.1 for the correction"}, "notes": ["Charges from 0 to −2 were calculated, in a supercell of 80 atoms whose images lie 10.9 Å apart. There, at one mean-value k-point, away from Γ, VASP relaxed nine defect structures with PBEsol, and then, with r²SCAN, the best at each charge that the defect held. A relaxation stops, often at its first step in the second functional, once it is predicted to gain under 4 meV more in the first or 8 meV in the second, and that gain is counted. One that runs out of steps may have up to 50 meV left. The size correction (after Kumagai and Oba) uses a static permittivity of 12.8 to 15.7 by axis.", "O₂ is taken as no richer than at 1000 K and 1 bar, and all else is at 0 K.", "The remaining notes are on the crystal's structure and ground state.", "In our tests on compounds of Rh, Ir, Pd, Pt or Au with oxygen or a halogen, the gap in r²SCAN was typically 30 to 50% narrower than HSE06's, which may itself be too wide."], "caution": "Some of these results are doubtful; see the notes after them.", "values": {"host_band_gap_eV": 2.76, "stable_charges": [0, -1], "further_charges_may_be_stable": true, "transition_levels": [{"charges": "0/-1", "above_valence_band_eV": 2.73, "below_conduction_band_eV": 0.03}], "formation_energy_with_fermi_level_at_valence_band_top_eV": {"0": 2.96, "-1": 5.68, "-2": 8.58}, "formation_energy_with_fermi_level_in_mid_gap_eV": 2.96, "growth_for_these_energies": {"favours_the_defect": "most", "chemical_potentials_from_elements_at_0_K_eV": {"O": -1.1}, "in_equilibrium_with": ["the phases into which the crystal would decompose, in its place", "O₂ gas at 1000 K and 1 bar"]}, "opposite_growth": {"chemical_potentials_from_elements_at_0_K_eV": {"O": -1.17}, "in_equilibrium_with": ["the phases into which the crystal would decompose, in its place", "elemental Pt", "solid CaPtO₃ from the Materials Project", "solid CaSnO₃ from the Materials Project", "solid Ca₂SnO₄ from the Materials Project"], "adds_to_formation_energy_eV": 0.07}, "unpaired_electrons": {"0": 0, "-1": 1}}, "structure": {"cell": {"a": 5.456, "b": 5.64, "c": 9.451, "beta": 124.56}, "sites": [["Ca", "4e", 0.2319, 0.0589, 0.7487], ["Pt", "2a", 0, 0, 0], ["Sn", "2d", 0.5, 0, 0.5], ["O", "4e", 0.1398, 0.2014, 0.4462], ["O", "4e", 0.245, 0.6999, 0.4441], ["O", "4e", 0.3537, 0.0382, 0.2471]], "relaxed_in": "r²SCAN", "starting_structure": "a calculated one from the Alexandria database"}, "ground_state": {"method": "r²SCAN", "program": "our DFT code", "energy_above_hull_meV_per_atom": 37, "magnetic_order": "none"}, "notes_on_the_results": {"notes": ["Aligned by the mean electrostatic potential, HSE06's valence-band top lies 0.91 eV below r²SCAN's, and its conduction-band bottom 0.26 eV above r²SCAN's, whose gap is 1.59 eV with the supercell's settings. These values leave out spin–orbit coupling, which narrows the ground state's gap by 0.09 eV. Unless it is said below, a deep level stays put while those edges move, so its depth changes by that edge's shift.", "At a charge of −1, with one unpaired electron and 87% of the atoms' spin on two O, it has 3 O at 2.00 to 2.39 Å, 1 Sn at 2.02 Å and 2 Ca at 2.18 to 2.22 Å. At a charge of 0, it has 1 O at 1.46 Å, and one O atom has moved 0.7 Å away from it.", "These energies put the crystal 37 meV per atom above its competing phases of other formulas, so it is taken as level with them, which narrows the chemical potentials' range or fixes them. From its element at 0 K, whatever else that would form, it costs 1.10 eV less.", "No run was made at a positive charge, since the search stops where PBEsol shows no level of the defect's own for more holes, so such a state isn't ruled out. Not every starting structure settled in the search for a distortion that traps a hole at a charge of −2, so a lower state at a charge of −1 may have been missed.", "These further numbers aren't settled. At a charge of −1 the search for a trapped hole found one that is bound by 2.05 eV, but its level reached the gap's other edge, where this method can't follow it. The distortion that traps the hole costs 0.26 eV, so that its light would peak at 0.44 eV.", "At a charge of −2, where it isn't stable, the last carriers may be the band's own, which only so small a cell holds near the defect. The level (0/−1) lies inside r²SCAN's own conduction band, and would leave the gap if it moved with that edge to HSE06's. The level (0/−1) lies so near the conduction-band bottom that the charge −1 may not be stable. By this method, the last electron at a charge of −1 is bound hardly more deeply, if at all, than one that traps itself in the perfect crystal, which gains perhaps 0.21 eV with its self-interaction avoided. So it may belong or pass to the host, and that charge may not be stable. Each charge's spin was chosen at a k-point that splits degenerate levels, and in PBEsol unless another came close there, so a higher one may be the true one. Only its likeliest places were calculated, so a lower one may have been missed. Only the nearest neighbours are listed, so longer bonds may be left out. In such a compound of Pt, HSE06's gap may be too wide as well as too narrow, and the levels' depths err with it. The edges' error also passes into the formation energies of charged states, and of those with a shallow or localised carrier."], "on_the_method": {"known_error": "This sort of defect wasn't checked systematically, but donors' levels deeper than 0.1 eV were 0.4 eV from measured ones on average, and anion vacancies' 0.6 eV; formation energies were 0.5 eV off for Schottky and Frenkel pairs, nearly all in halides, and a like calculation of neutral oxygen vacancies was 0.8 eV off."}}, "run_times": {"this_property": ["Our DFT code, r²SCAN single point (20 atoms, 36 k-points): 11 s on 4 vCPUs (AMD EPYC).", "Our DFT code, HSE06 single point with band energies (20 atoms, 40 k-points, bands at 2 k-points): 87 s on 16 vCPUs (AMD EPYC).", "Our DFT code, r²SCAN single point with band energies (20 atoms, 72 k-points, bands at 4 k-points): 14 s on 4 vCPUs (AMD EPYC).", "Our DFT code, r²SCAN DFPT Γ-point phonons, permittivity and Born charges with their ground state (20 atoms, 72 k-points, further k-points of its own for the field's response): 91 s on 16 vCPUs (AMD EPYC).", "pydefect, finite-size charge corrections, 14 runs: 2 to 3 s each on 4 vCPUs (AMD EPYC), summing to 36 s.", "Its runs, timed or not, include those on the perfect crystal, and any on an element, but not those behind its hull of competing phases."]}}